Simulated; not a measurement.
{"material": "Sn(100) on V-ended VB₂(0001) (aluminium diboride structure)", "family": "metal films on borides", "design": {"metal": "Sn(100)", "substrate": "VB2(0001):V"}, "interface": "Sn(100) on V-ended VB₂(0001) (aluminium diboride structure)", "metal_structure": "β-tin", "model": "A clean film on a clean face, at 0 K. It is strained to a common cell with at least six of its atoms to a layer, and never to a smaller one or a multiple of that, even where the two lattices match, so it usually meets the face at many different sites. The work of adhesion is the work to part them, or twice the metal's surface energy if that is less. The contact angle follows from it by the Young–Dupré equation.", "method": "r²SCAN+rVV10 with PAW at 450 eV, in the DFT code. The learned potential PET-MAD searched for the face's reconstruction and the film's placing, and DFT relaxed the lowest that it found, with the ceramic's lower half held and the film's outer layers rigid. There is no dipole correction. Each material's crystal and surface energy, and an insulator's band edges, were calculated once beforehand, and aren't among this design's timed runs.", "check_against_measurements": {"summary": "The work of adhesion was compared with published wetting, mostly read at second hand (Samsonov 1973, Passerone 2006 and 2007, and others). Nearly all is of liquid drops, whose works were divided by 0.78, the median ratio of the liquids' measured tensions to the calculated surface energies. On 18 pairs, changes were 1.21 J/m² off, against 1.36 for predicting none. All 18 were calculated to wet fully, though 13 were measured at over 90°, perhaps on oxidised faces. Each value is then twice the metal's surface energy, whatever the substrate. With one disputed pair, Cu on TiB₂, the method is no better than predicting no change. The height is unchecked. Those pairs are all on TiB₂, ZrB₂ and HfB₂, so the other borides are unchecked, as are films of Sb, Bi and compounds.", "properties": {"work of adhesion": {"bar": "missed, with an error in a change of 1.21 J/m² where at most 0.45 was allowed, and 55% of signs right where 80% were needed", "least_change_taken_as_resolved": "1.3 J/m²"}}}, "caution": "Some of these results are doubtful; see the notes after them.", "work_of_adhesion_J_per_m2": 1.19, "work_to_part_J_per_m2": 3.59, "work_to_part_before_sides_relax_J_per_m2": 3.89, "work_to_part_by_PET_MAD_J_per_m2": 3.21, "contact_angle_degrees": 0, "metal_surface_energy_J_per_m2": 0.59, "ceramic_surface_energy_mean_of_both_faces_J_per_m2": 3.79, "first_layer_above_highest_ceramic_atom_angstrom": 2.18, "first_layer_to_nearest_ceramic_atom": {"Sn–B": {"least_angstrom": 3.61, "mean_angstrom": 3.62}, "Sn–V": {"least_angstrom": 2.68, "mean_angstrom": 2.71}}, "area_angstrom2": 92.5, "film_principal_strains": [0.017, -0.0173], "angle_as_laid_between_film_shortest_in_plane_bond_and_face_shortest_repeat_degrees": 14.6, "k_mesh": [4, 2, 1], "structure_relaxed_by_PET_MAD": {"cell_angstrom": [[-5.967, 0.0, 0.0], [0.0, -15.502, 0.0], [0.0, 0.0, 29.596]], "elements": ["B", "B", "B", "B", "B", "B", "B", "B", "B", "B", "B", "B", "B", "B", "B", "B", "B", "B", "B", "B", "B", "B", "B", "B", "V", "V", "V", "V", "V", "V", "V", "V", "V", "V", "V", "V", "B", "B", "B", "B", "B", "B", "B", "B", "B", "B", "B", "B", "B", "B", "B", "B", "B", "B", "B", "B", "B", "B", "B", "B", "V", "V", "V", "V", "V", "V", "V", "V", "V", "V", "V", "V", "B", "B", "B", "B", "B", "B", "B", "B", "B", "B", "B", "B", "B", "B", "B", "B", "B", "B", "B", "B", "B", "B", "B", "B", "V", "V", "V", "V", "V", "V", "V", "V", "V", "V", "V", "V", "Sn", "Sn", "Sn", "Sn", "Sn", "Sn", "Sn", "Sn", "Sn", "Sn", "Sn", "Sn", "Sn", "Sn", "Sn", "Sn", "Sn", "Sn", "Sn", "Sn", "Sn", "Sn", "Sn", "Sn", "Sn", "Sn", "Sn", "Sn", "Sn", "Sn", "Sn", "Sn", "Sn", "Sn", "Sn", "Sn", "Sn", "Sn", "Sn", "Sn"], "positions_angstrom": [[-4.475, -11.196, 5.5], [-1.492, -11.196, 5.5], [-2.983, -8.612, 5.5], [-4.475, -6.028, 5.5], [-5.967, -8.612, 5.5], [-1.492, -6.028, 5.5], [-2.983, -3.444, 5.5], [-4.475, -0.861, 5.5], [-5.967, -3.444, 5.5], [-1.492, -0.861, 5.5], [-2.983, -13.779, 5.5], [-5.967, -13.779, 5.5], [-2.983, -12.057, 5.5], [-5.967, -12.057, 5.5], [-1.492, -9.473, 5.5], [-2.983, -6.889, 5.5], [-4.475, -9.473, 5.5], [-5.967, -6.889, 5.5], [-1.492, -4.306, 5.5], [-2.983, -1.722, 5.5], [-4.475, -4.306, 5.5], [-5.967, -1.722, 5.5], [-1.492, -14.64, 5.5], [-4.475, -14.64, 5.5], [-4.475, -12.918, 7.028], [-1.492, -12.918, 7.028], [-2.984, -10.335, 7.028], [-4.475, -7.751, 7.028], [-0.0, -10.335, 7.028], [-1.492, -7.751, 7.028], [-2.984, -5.167, 7.028], [-4.475, -2.584, 7.028], [-0.0, -5.167, 7.028], [-1.492, -2.584, 7.028], [-2.984, -15.502, 7.028], [-0.0, -15.502, 7.028], [-4.475, -11.196, 8.507], [-1.492, -11.196, 8.507], [-2.983, -8.612, 8.507], [-4.475, -6.029, 8.507], [0.0, -8.612, 8.507], [-1.492, -6.029, 8.507], [-2.983, -3.445, 8.507], [-4.475, -0.861, 8.507], [0.0, -3.445, 8.507], [-1.492, -0.861, 8.507], [-2.983, -13.78, 8.507], [0.0, -13.78, 8.507], [-2.983, -12.057, 8.507], [-0.0, -12.057, 8.507], [-1.492, -9.474, 8.507], [-2.983, -6.89, 8.507], [-4.475, -9.474, 8.507], [-0.0, -6.89, 8.507], [-1.492, -4.306, 8.507], [-2.983, -1.722, 8.507], [-4.475, -4.306, 8.507], [-0.0, -1.722, 8.507], [-1.492, -14.641, 8.507], [-4.475, -14.641, 8.507], [-4.473, -12.916, 10.006], [-1.491, -12.916, 10.004], [-2.985, -10.339, 10.0], [-4.476, -7.752, 9.99], [-0.001, -10.339, 10.002], [-1.492, -7.751, 9.989], [-2.985, -5.164, 10.0], [-4.475, -2.587, 10.003], [-0.002, -5.165, 9.998], [-1.49, -2.588, 10.005], [-2.981, -0.001, 9.998], [0.002, 0.0, 9.999], [-4.478, -11.196, 11.559], [-1.496, -11.197, 11.553], [-2.984, -8.61, 11.514], [-4.481, -6.028, 11.533], [-0.001, -8.614, 11.527], [-1.496, -6.026, 11.536], [-2.985, -3.448, 11.568], [-4.472, -0.864, 11.545], [-0.002, -3.45, 11.572], [-1.486, -0.865, 11.548], [-2.979, -13.777, 11.543], [0.007, -13.775, 11.542], [-2.984, -12.053, 11.576], [-0.0, -12.054, 11.574], [-1.497, -9.473, 11.538], [-2.985, -6.887, 11.524], [-4.479, -9.475, 11.542], [-0.002, -6.892, 11.512], [-1.495, -4.306, 11.554], [-2.978, -1.729, 11.541], [-4.481, -4.305, 11.547], [0.004, -1.727, 11.542], [-1.488, -14.641, 11.544], [-4.469, -14.64, 11.548], [-4.46, -12.934, 12.961], [-1.484, -12.946, 12.955], [-2.991, -10.294, 12.945], [-4.464, -7.753, 12.882], [-0.022, -10.316, 12.926], [-1.484, -7.744, 12.883], [-3.008, -5.184, 12.916], [-4.469, -2.565, 12.954], [-0.009, -5.212, 12.937], [-1.479, -2.575, 12.96], [-2.977, -0.014, 12.905], [0.006, 0.008, 12.905], [-8.839, -17.122, 15.202], [-7.582, -20.104, 15.187], [-8.884, -23.666, 15.134], [-7.548, -26.628, 15.185], [-8.837, -29.541, 15.197], [-5.868, -16.986, 15.194], [-4.57, -19.898, 15.186], [-5.9, -22.888, 15.132], [-4.591, -26.451, 15.191], [-5.847, -29.413, 15.201], [-5.701, -16.882, 18.144], [-4.973, -19.895, 18.132], [-5.66, -22.99, 18.067], [-4.962, -26.108, 18.122], [-5.671, -29.257, 18.163], [-8.662, -17.301, 18.173], [-7.969, -20.458, 18.123], [-8.643, -23.574, 18.061], [-7.931, -26.65, 18.138], [-8.677, -29.66, 18.156], [-8.444, -18.31, 21.162], [-8.444, -21.411, 21.162], [-8.444, -24.511, 21.162], [-8.444, -27.612, 21.162], [-8.444, -30.712, 21.162], [-5.46, -19.086, 21.162], [-5.46, -22.186, 21.162], [-5.46, -25.286, 21.162], [-5.46, -28.387, 21.162], [-5.46, -31.487, 21.162], [-5.46, -16.76, 24.096], [-5.46, -19.861, 24.096], [-5.46, -22.961, 24.096], [-5.46, -26.062, 24.096], [-5.46, -29.162, 24.096], [-8.444, -17.535, 24.096], [-8.444, -20.636, 24.096], [-8.444, -23.736, 24.096], [-8.444, -26.837, 24.096], [-8.444, -29.937, 24.096]]}, "structure_relaxed_by_DFT": {"cell_angstrom": [[-5.967, 0.0, 0.0], [0.0, -15.502, 0.0], [0.0, 0.0, 29.596]], "elements": ["B", "B", "B", "B", "B", "B", "B", "B", "B", "B", "B", "B", "B", "B", "B", "B", "B", "B", "B", "B", "B", "B", "B", "B", "V", "V", "V", "V", "V", "V", "V", "V", "V", "V", "V", "V", "B", "B", "B", "B", "B", "B", "B", "B", "B", "B", "B", "B", "B", "B", "B", "B", "B", "B", "B", "B", "B", "B", "B", "B", "V", "V", "V", "V", "V", "V", "V", "V", "V", "V", "V", "V", "B", "B", "B", "B", "B", "B", "B", "B", "B", "B", "B", "B", "B", "B", "B", "B", "B", "B", "B", "B", "B", "B", "B", "B", "V", "V", "V", "V", "V", "V", "V", "V", "V", "V", "V", "V", "Sn", "Sn", "Sn", "Sn", "Sn", "Sn", "Sn", "Sn", "Sn", "Sn", "Sn", "Sn", "Sn", "Sn", "Sn", "Sn", "Sn", "Sn", "Sn", "Sn", "Sn", "Sn", "Sn", "Sn", "Sn", "Sn", "Sn", "Sn", "Sn", "Sn", "Sn", "Sn", "Sn", "Sn", "Sn", "Sn", "Sn", "Sn", "Sn", "Sn"], "positions_angstrom": [[-4.475, -11.196, 5.5], [-1.492, -11.196, 5.5], [-2.983, -8.612, 5.5], [-4.475, -6.028, 5.5], [-5.967, -8.612, 5.5], [-1.492, -6.028, 5.5], [-2.983, -3.444, 5.5], [-4.475, -0.861, 5.5], [-5.967, -3.444, 5.5], [-1.492, -0.861, 5.5], [-2.983, -13.779, 5.5], [-5.967, -13.779, 5.5], [-2.983, -12.057, 5.5], [-5.967, -12.057, 5.5], [-1.492, -9.473, 5.5], [-2.983, -6.889, 5.5], [-4.475, -9.473, 5.5], [-5.967, -6.889, 5.5], [-1.492, -4.306, 5.5], [-2.983, -1.722, 5.5], [-4.475, -4.306, 5.5], [-5.967, -1.722, 5.5], [-1.492, -14.64, 5.5], [-4.475, -14.64, 5.5], [-4.475, -12.918, 7.028], [-1.492, -12.918, 7.028], [-2.984, -10.335, 7.028], [-4.475, -7.751, 7.028], [-0.0, -10.335, 7.028], [-1.492, -7.751, 7.028], [-2.984, -5.167, 7.028], [-4.475, -2.584, 7.028], [-0.0, -5.167, 7.028], [-1.492, -2.584, 7.028], [-2.984, -15.502, 7.028], [-0.0, -15.502, 7.028], [-4.475, -11.196, 8.507], [-1.492, -11.196, 8.507], [-2.983, -8.612, 8.507], [-4.475, -6.029, 8.507], [0.0, -8.612, 8.507], [-1.492, -6.029, 8.507], [-2.983, -3.445, 8.507], [-4.475, -0.861, 8.507], [0.0, -3.445, 8.507], [-1.492, -0.861, 8.507], [-2.983, -13.78, 8.507], [0.0, -13.78, 8.507], [-2.983, -12.057, 8.507], [0.0, -12.057, 8.507], [-1.492, -9.474, 8.507], [-2.983, -6.89, 8.507], [-4.475, -9.474, 8.507], [0.0, -6.89, 8.507], [-1.492, -4.306, 8.507], [-2.983, -1.722, 8.507], [-4.475, -4.306, 8.507], [0.0, -1.722, 8.507], [-1.492, -14.641, 8.507], [-4.475, -14.641, 8.507], [-4.473, -12.917, 10.014], [-1.492, -12.918, 10.012], [-2.987, -10.337, 10.006], [-4.477, -7.753, 9.996], [-0.003, -10.338, 10.004], [-1.493, -7.751, 9.996], [-2.987, -5.165, 10.002], [-4.476, -2.585, 10.011], [-0.004, -5.167, 10.004], [-1.49, -2.587, 10.013], [-2.983, -0.002, 10.006], [0.001, 0.0, 10.006], [-4.48, -11.195, 11.552], [-1.499, -11.197, 11.544], [-2.986, -8.612, 11.519], [-4.484, -6.032, 11.532], [-0.005, -8.614, 11.532], [-1.498, -6.027, 11.535], [-2.985, -3.449, 11.56], [-4.476, -0.865, 11.549], [-0.001, -3.451, 11.565], [-1.489, -0.868, 11.554], [-2.981, -13.778, 11.551], [0.004, -13.773, 11.544], [-2.985, -12.054, 11.568], [-0.001, -12.056, 11.564], [-1.501, -9.472, 11.536], [-2.988, -6.889, 11.529], [-4.482, -9.476, 11.539], [-0.003, -6.893, 11.517], [-1.496, -4.309, 11.548], [-2.979, -1.733, 11.543], [-4.483, -4.307, 11.539], [0.002, -1.728, 11.549], [-1.492, -14.641, 11.55], [-4.473, -14.638, 11.554], [-4.458, -12.917, 12.969], [-1.487, -12.932, 12.958], [-2.993, -10.304, 12.936], [-4.469, -7.761, 12.891], [-0.03, -10.331, 12.91], [-1.488, -7.738, 12.893], [-3.014, -5.172, 12.903], [-4.471, -2.578, 12.956], [-0.009, -5.203, 12.932], [-1.475, -2.592, 12.966], [-2.986, -0.025, 12.906], [-0.002, 0.016, 12.906], [-8.83, -17.169, 15.159], [-7.584, -20.222, 15.147], [-8.893, -23.679, 15.121], [-7.553, -26.599, 15.15], [-8.831, -29.554, 15.153], [-5.857, -16.98, 15.149], [-4.568, -19.932, 15.142], [-5.907, -22.876, 15.12], [-4.601, -26.34, 15.149], [-5.841, -29.366, 15.16], [-5.628, -16.83, 18.069], [-5.067, -19.885, 18.061], [-5.58, -22.995, 18.038], [-5.081, -26.114, 18.058], [-5.617, -29.23, 18.072], [-8.606, -17.346, 18.076], [-8.052, -20.461, 18.064], [-8.563, -23.582, 18.049], [-8.065, -26.685, 18.08], [-8.604, -29.734, 18.077], [-8.419, -18.295, 21.054], [-8.419, -21.395, 21.054], [-8.419, -24.496, 21.054], [-8.419, -27.596, 21.054], [-8.419, -30.696, 21.054], [-5.436, -19.07, 21.054], [-5.436, -22.17, 21.054], [-5.436, -25.271, 21.054], [-5.436, -28.371, 21.054], [-5.436, -31.472, 21.054], [-5.436, -16.744, 23.988], [-5.436, -19.845, 23.988], [-5.436, -22.945, 23.988], [-5.436, -26.046, 23.988], [-5.436, -29.146, 23.988], [-8.42, -17.52, 23.988], [-8.42, -20.62, 23.988], [-8.42, -23.72, 23.988], [-8.42, -26.821, 23.988], [-8.42, -29.921, 23.988]]}, "work_of_adhesion_is_capped": "The calculated work to part is larger than the metal's own work of cohesion, so the work of adhesion is the latter. The work to part is the interface's, and a margin of under about 0.1 J/m² doesn't settle which would break first.", "notes_on_the_results": {"warnings": ["The first layer's atoms have moved sideways against one another by 0.9 Å in rms, so that layer has turned or rearranged under the rest of the film, and the results are for that structure. In PET-MAD this placing takes 3.21 J/m² to part, against a median of 3.19 for all 16.", "Relaxed from where they part, the two sides would give 3.65 J/m². The work to part is less, since a side lies lower when it's relaxed as it was first made."]}, "run_times": ["search of a film's placings with PET-MAD (148 atoms): 112 s on 16 vCPUs (Intel Xeon).", "r²SCAN+rVV10 relaxation of a slab, 5 runs (40 to 148 atoms): 39 to 182 s each on 16 vCPUs (AMD EPYC)."]}